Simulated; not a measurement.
{"formula": "CsTbTe4", "space_group": "P4/nbm", "property": "refractive index and optical absorption", "method": {"name": "r²SCAN+rVV10 by independent particles, moved to HSE06's gap, without excitons, local fields, phonons or spin–orbit coupling", "program": "our DFT code", "known_error": "We have no test with 4f electrons held in the core, and in our tests on 54 other crystals with direct gaps over 1.2 eV, it missed the refractive index measured below the gap by 3% on average."}, "notes": ["Local fields, which are strong in a molecule or a molecular ion, would lower the index most along its bonds, and can halve the birefringence. If p, d or f levels of Te form a band edge, spin–orbit coupling mixes them, which can brighten a weak or forbidden transition, though not one that parity forbids. The 4f electrons of Tb are held in the core, so every transition from or to them is missing, and the real crystal can absorb light below these onsets.", "The onsets share the error of HSE06's gap. In our tests on six semiconductors with 4f electrons in the core, HSE06's gap was narrower than the measured one, mostly an edge of absorption, by 0.35 eV on average and by up to 0.6.", "The remaining notes are on the crystal's structure and ground state.", "Tb is calculated as trivalent, with its 4f electrons held in the core, so their moment and levels are left out. Its PAW file is pslibrary's, regenerated with an added f projector that was set by agreement with VASP.", "Without spin–orbit coupling, a narrow gap in r²SCAN+rVV10 of a compound of Sb, Te, Hg or Tl can be too wide as well as too narrow.", "The ground state's values with spin–orbit coupling are our DFT code's without it, plus the changes that VASP finds in r²SCAN, since our DFT code can't add it with our PAW files that hold 4f electrons in the core."], "caution": "Some of these results are doubtful; see the notes after them.", "values": {"refractive_index_at_long_wavelengths": 2.97, "electronic_permittivity": 8.79, "refractive_index_at_589_nm": 3.97, "refractive_index_at_589_nm_by_polarisation": {"across c": 4.5, "along c": 2.63}, "birefringence_at_long_wavelengths": 0.819, "birefringence_at_589_nm": 1.866, "abbe_number": null, "onset_of_direct_absorption_at_1_per_μm_eV": 1.94, "onset_above_band_gap_eV": 1.24, "onset_of_direct_absorption_at_10_per_μm_eV": 2.02, "direct_absorption_at_589_nm_per_μm": 11, "efficiency_of_an_ideal_solar_cell_0.5_μm_thick_by_direct_absorption_percent": 5.8}, "structure": {"origin_choice": 2, "cell": {"a": 6.857, "c": 9.4}, "sites": [["Cs", "2a", 0.25, 0.25, 0], ["Tb", "2b", 0.25, 0.25, 0.5], ["Te", "8m", 0.1055, 0.8945, 0.3061]], "relaxed_in": "r²SCAN+rVV10", "starting_structure": "a calculated one, made by putting other elements into a structure from the Materials Project or the Crystallography Open Database and relaxing it with the learned potential PET-OMat"}, "ground_state": {"method": "r²SCAN+rVV10", "program": "our DFT code", "energy_above_hull_meV_per_atom": 0, "magnetic_order_without_4f_moments": "none"}, "notes_on_the_results": {"notes": ["Every transition is moved up by 0.40 eV, which makes the least direct gap 1.47 eV, as in HSE06. The band gap in HSE06 is 0.69 eV, and without phonons nothing is absorbed between the two.", "The transition across r²SCAN+rVV10's least direct gap, at Γ, is forbidden or nearly so: its Kane energy 2|p|²/m is under 0.01 eV. The first transition at that point whose mean Kane energy is 1 eV or more lies 0.76 eV higher.", "Direct absorption that is under 1 per μm, but can still matter in a thick piece, begins at the least direct gap of 1.47 eV.", "The polarisations' onsets lie close together: their spread, from where one reaches 1 per μm to where all do, is 0.01 eV.", "Up to 8 eV, the mean ε₂, smoothed by 0.1 eV, has peaks of 12 at 3.2 eV, 10 at 4.0 eV and 8.6 at 5.4 eV.", "Light of 589 nm lies above the direct gap, so the index there is the real part of a complex one, which we haven't tested and which can change fast with the wavelength. The mean index doesn't rise from 656 nm to 486, where it is 3.72 and 3.47, so it has no Abbe number.", "Sunlight (AM1.5G) offers 60.8 mA/cm² above the band gap of 0.69 eV, of which a film 500 nm thick on a mirror, with no reflection at its front, absorbs 16.5 by direct transitions. With only the radiative loss of a perfect absorber with that gap, a film's efficiency would be 5.8%. With so indirect a gap a real film also absorbs with a phonon's help, as silicon does, and could be far more efficient.", "Spin–orbit coupling, which is left out, narrows the least direct gap by an estimated 0.06 eV, and may move the onsets by as much."]}, "run_times": {"this_property": ["Our DFT code, HSE06 single point with band energies (12 atoms, 32 k-points, bands at 1 k-point): 72 s on 16 vCPUs (AMD EPYC).", "Our DFT code, r²SCAN+rVV10 single point with independent-particle optics (12 atoms, 72 k-points, 169 bands, k·p interpolation between the k-points): 2.9 min on 4 vCPUs (Intel Xeon).", "Our DFT code, r²SCAN+rVV10 single point with independent-particle optics (12 atoms, 72 k-points, 1 k-point for the optics, 31 empty bands): 69 s on 4 vCPUs (Intel Xeon).", "Together these used 35 vCPU-minutes."]}}